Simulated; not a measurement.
{"material": "CoSi₂ on diamond(111)", "family": "contacts to diamond", "design": {"semiconductor": "diamond", "face": "(111)", "contact": "CoSi2", "termination": null}, "name": "CoSi₂ on diamond(111)", "semiconductor": "diamond", "semiconductor_face": "(111)", "contact": "CoSi2", "contact_structure": "fluorite type", "contact_space_group": "Fm-3m", "spin": "none, so any magnetic order is left out", "terminating_element": null, "segregated_element": null, "method": "Periodic cells of alternating semiconductor and contact, each with two interfaces and its own orientation of the contact, which takes the strain. The learned potential PET-MAD chose each cell's endings and arrangement. Our DFT code then relaxed all but the semiconductor's middle in r²SCAN (PAW, 480 eV). A barrier joins r²SCAN's Fermi level to the bulk's HSE06 band edges through the electrostatic potential in that middle, with spin–orbit coupling in the valence edge. It and the interface energy are means of the cell's two interfaces. The interface energy is against the bulk semiconductor and the strained contact, whose strain energy is the learned potential's, at the chemical potentials given, which are in the middle of any range that is left free, and against the pure element for any added atoms. That with no reservoir has each cell at the potentials that favour it least, of those that the two crystals allow. A relaxation has settled once its forces are under 0.12 eV/Å and the next step promises under 0.03 eV, or once they are under 0.35 eV/Å and two steps have gained under 0.03 eV.", "check_against_measurements": {"summary": "This method failed its comparison with measurements on such contacts. Against published hole barriers of 38 contacts on bare or terminated diamond, it was 0.62 eV off (root mean square), and 0.31 eV too high on average. The difference between two contacts or terminations was 0.66 eV off, which ties with the 0.67 eV of predicting none. Compounds and interface energies are unchecked. That comparison came before terminated faces were made to keep their order, and a rerun of most of those cases was no better. The calculated gap is 5.30 eV, against a measured 5.47 (as quoted by Baumann and Nemanich, Journal of Applied Physics 83, 2072, 1998). So these values are this method's, and aren't known to be a real contact's.", "properties": {}}, "notes": ["every interface is clean and at 0 K; the search lets the outer 3 to 4 Å of each crystal mix, which for a reactive metal can take up most or all of the contact, as that may be only 11 Å thick", "the search is short and can miss the lowest arrangement, and the barriers have no image lowering or band bending", "the k-mesh is shifted to leave out the zone's centre, so states at a band's very edge aren't sampled; a negative barrier means that the Fermi level lies in the band, and its size is rough", "VASP supplied the band edges' small steps from the k-mesh to the true extrema, and the spin–orbit shift"], "caution": "Some of these results are doubtful; see the notes after them.", "electron_barrier_eV": 4.58, "hole_barrier_eV": 0.72, "hse06_band_gap_eV": 5.3, "interface_energy_J_per_m2": 3.42, "interface_energy_with_no_reservoir_J_per_m2": 3.42, "values_are": "means over the cells", "cells_without_a_result": 0, "barrier_standard_error_eV": 0.08, "barrier_standard_error_is": "from the 0.14 eV by which such a contact's cells usually scatter", "chemical_potentials_against_the_elements_eV": {"C": 0.0, "Co": -0.62, "Si": -0.31}, "cells": [{"contact_face": "(111)", "contact_strains_percent": [0.5, 0.5], "area_angstrom2": 49.4, "formula": "C182Co20Si40", "electron_barrier_eV": 4.73, "hole_barrier_eV": 0.57, "interface_energy_J_per_m2": 3.5, "k_mesh": [4, 4, 1], "largest_force_eV_per_angstrom": 0.184, "relaxation_settled": true, "thickest_mixed_layer_angstrom": 0.1, "contact_atoms": 60, "contact_atoms_over_3.6_angstrom_from_the_semiconductors": 36, "structure_from_the_learned_potential": {"lattice_angstrom": [[7.553, 0.0, 0.0], [-3.777, 6.541, 0.0], [-2.237, 2.01, 36.093]], "species": ["Si", "Si", "Si", "Si", "Si", "Si", "Si", "Si", "Co", "Co", "Co", "Co", "Si", "Si", "Si", "C", "Si", "C", "C", "C", "C", "C", "C", "C", "C", "C", "C", "C", "C", "C", "C", "C", "C", "C", "C", "C", "C", "C", "C", "C", "C", "C", "C", "C", "C", "C", "C", "C", "C", "C", "C", "C", "C", "C", "C", "C", "C", "C", "C", "C", "C", "C", "C", "C", "C", "C", "C", "C", "C", "C", "C", "C", "C", "C", "C", "C", "C", "C", "C", "C", "C", "C", "C", "C", "C", "C", "C", "C", "C", "C", "C", "C", "C", "C", "C", "C", "C", "C", "C", "C", "C", "C", "C", "C", "C", "C", "C", "C", "C", "C", "C", "C", "C", "C", "C", "C", "C", "C", "C", "C", "C", "C", "C", "C", "C", "C", "C", "C", "C", "C", "C", "C", "C", "C", "C", "C", "C", "C", "C", "C", "C", "C", "C", "C", "C", "C", "C", "C", "C", "C", "C", "C", "C", "C", "C", "C", "C", "C", "C", "C", "C", "C", "C", "C", "C", "C", "C", "C", "C", "C", "C", "C", "C", "C", "C", "C", "C", "C", "C", "C", "C", "C", "C", "C", "C", "C", "C", "C", "C", "C", "C", "C", "C", "C", "C", "C", "C", "Si", "C", "Si", "Si", "Si", "Co", "Co", "Co", "Co", "Si", "Si", "Si", "Si", "Si", "Si", "Si", "Si", "Co", "Co", "Co", "Co", "Si", "Si", "Si", "Si", "Si", "Si", "Si", "Si", "Co", "Co", "Co", "Co", "Si", "Si", "Si", "Si", "Si", "Si", "Si", "Si", "Co", "Co", "Co", "Co"], "cartesian_positions_angstrom": [[-2.896, 5.592, -15.713], [-0.882, 2.398, -15.188], [1.063, 5.698, -15.184], [2.948, 2.431, -15.183], [3.087, 4.688, -13.802], [1.175, 1.579, -13.672], [-0.562, 4.589, -13.677], [4.858, 1.35, -13.672], [-2.49, 5.833, -13.648], [-0.887, 2.395, -12.866], [1.28, 5.856, -12.743], [3.191, 2.539, -12.743], [2.938, 0.241, -12.412], [7.136, 0.209, -12.41], [5.009, 3.893, -12.414], [2.328, 4.25, -12.029], [0.749, 3.346, -11.938], [1.258, 6.51, -10.579], [3.742, 2.198, -10.578], [7.537, 0.016, -10.558], [2.54, 0.021, -10.561], [5.042, 4.348, -10.566], [-1.243, 2.193, -10.558], [2.525, 4.366, -10.52], [0.041, 4.326, -10.444], [1.238, 2.231, -10.446], [-1.233, 5.081, -10.084], [1.258, 0.752, -10.084], [3.786, 0.734, -10.068], [3.789, 5.096, -10.053], [5.028, 2.903, -10.062], [6.282, 0.73, -10.061], [2.518, 2.911, -9.984], [1.267, 5.094, -9.98], [-0.018, 2.903, -9.904], [3.778, 5.096, -8.48], [-1.248, 5.091, -8.484], [1.256, 0.723, -8.486], [3.784, 0.738, -8.485], [5.033, 2.902, -8.475], [6.294, 0.731, -8.479], [2.529, 2.916, -8.446], [1.269, 5.09, -8.445], [-0.016, 2.906, -8.404], [-2.511, 5.812, -7.981], [0.007, 5.824, -7.969], [2.515, 1.456, -7.968], [5.04, 1.454, -7.964], [2.521, 5.822, -7.957], [-0.0, 1.45, -7.942], [3.783, 3.642, -7.957], [-1.271, 3.641, -7.943], [1.262, 3.633, -7.929], [-0.006, 5.818, -6.424], [-2.521, 5.819, -6.426], [2.513, 1.452, -6.422], [5.034, 1.46, -6.419], [-0.003, 1.451, -6.404], [-1.269, 3.639, -6.405], [2.524, 5.823, -6.414], [1.257, 3.639, -6.402], [3.775, 3.639, -6.415], [3.772, 2.181, -5.908], [5.032, 0.005, -5.91], [2.515, 0.004, -5.91], [0.001, 0.004, -5.898], [-1.263, 2.183, -5.896], [1.26, 2.182, -5.902], [2.516, 4.368, -5.9], [-0.006, 4.367, -5.902], [-2.522, 4.365, -5.905], [3.781, 6.537, -4.358], [3.772, 2.181, -4.36], [1.258, 2.18, -4.361], [5.031, 0.001, -4.364], [6.291, 2.18, -4.353], [2.515, -0.002, -4.364], [2.524, 4.365, -4.358], [0.0, 4.365, -4.359], [-2.521, 4.366, -4.363], [5.03, 2.911, -3.852], [3.78, 5.089, -3.842], [6.293, 0.722, -3.853], [-0.001, 2.908, -3.851], [-1.262, 5.088, -3.848], [1.26, 0.727, -3.849], [2.517, 2.911, -3.85], [1.263, 5.092, -3.85], [3.773, 0.727, -3.853], [5.036, 2.907, -2.313], [3.777, 5.088, -2.313], [6.294, 0.727, -2.313], [0.0, 2.907, -2.313], [-1.259, 5.088, -2.313], [1.259, 0.727, -2.313], [2.518, 2.907, -2.313], [1.259, 5.088, -2.313], [3.777, 0.727, -2.313], [-1.259, 3.634, -1.799], [-2.518, 5.814, -1.799], [0.0, 1.454, -1.799], [1.259, 3.634, -1.799], [0.0, 5.814, -1.799], [2.518, 1.454, -1.799], [3.777, 3.634, -1.799], [2.518, 5.814, -1.799], [5.036, 1.454, -1.799], [-1.259, 3.634, -0.257], [-2.518, 5.814, -0.257], [0.0, 1.454, -0.257], [1.259, 3.634, -0.257], [0.0, 5.814, -0.257], [2.518, 1.454, -0.257], [3.777, 3.634, -0.257], [2.518, 5.814, -0.257], [5.036, 1.454, -0.257], [0.0, 4.361, 0.257], [-1.259, 6.541, 0.257], [1.259, 2.18, 0.257], [2.518, 4.361, 0.257], [1.259, 6.541, 0.257], [3.777, 2.18, 0.257], [5.036, 4.361, 0.257], [0.0, 0.0, 0.257], [-1.259, 2.18, 0.257], [0.0, 4.361, 1.799], [-1.259, 6.541, 1.799], [1.259, 2.18, 1.799], [2.518, 4.361, 1.799], [1.259, 6.541, 1.799], [3.777, 2.18, 1.799], [5.036, 4.361, 1.799], [0.0, 0.0, 1.799], [-1.259, 2.18, 1.799], [1.259, 5.088, 2.313], [3.777, 0.727, 2.313], [2.518, 2.907, 2.313], [3.777, 5.088, 2.313], [6.294, 0.727, 2.313], [5.036, 2.907, 2.313], [-1.259, 5.088, 2.313], [1.259, 0.727, 2.313], [0.0, 2.907, 2.313], [1.259, 5.09, 3.848], [3.778, 0.729, 3.856], [2.517, 2.904, 3.854], [3.784, 5.094, 3.848], [6.298, 0.729, 3.846], [5.038, 2.907, 3.847], [-1.26, 5.092, 3.855], [1.261, 0.732, 3.854], [-0.004, 2.908, 3.847], [2.52, 5.817, 4.352], [3.785, 3.635, 4.361], [1.249, 3.633, 4.355], [5.041, 1.457, 4.37], [-0.002, 1.46, 4.362], [-2.515, 5.818, 4.371], [0.002, 5.813, 4.368], [2.521, 1.454, 4.371], [-1.259, 3.637, 4.371], [2.517, 5.818, 5.891], [3.782, 3.623, 5.904], [1.256, 3.633, 5.898], [5.043, 1.458, 5.914], [-0.006, 1.459, 5.906], [-2.506, 5.824, 5.922], [-0.005, 5.812, 5.92], [2.52, 1.458, 5.922], [-1.264, 3.641, 5.928], [2.522, 4.346, 6.356], [5.031, 0.01, 6.403], [0.002, 0.01, 6.404], [1.256, 2.176, 6.423], [3.78, 2.172, 6.421], [2.523, 0.016, 6.44], [-0.002, 4.355, 6.438], [6.296, 2.191, 6.436], [5.029, 4.368, 6.434], [2.515, 4.346, 7.855], [5.035, 0.005, 7.94], [-0.002, 0.008, 7.942], [1.263, 2.175, 8.005], [3.77, 2.175, 8.0], [2.521, 0.015, 8.018], [-1.256, 2.195, 8.006], [0.021, 4.377, 8.035], [5.015, 4.38, 8.029], [3.725, 5.1, 8.391], [1.309, 5.102, 8.4], [6.292, 0.74, 8.466], [2.518, 2.925, 8.498], [5.016, 2.908, 8.501], [0.019, 2.903, 8.504], [-1.26, 5.118, 8.516], [1.232, 0.713, 8.529], [3.809, 0.716, 8.53], [2.516, 5.227, 9.882], [6.294, 0.503, 9.975], [4.645, 2.65, 10.352], [0.39, 2.651, 10.354], [-1.255, 5.574, 10.362], [0.655, 0.402, 10.69], [4.38, 0.404, 10.693], [2.517, 3.334, 10.811], [-1.261, 3.667, 11.586], [2.517, 1.244, 11.628], [0.783, 4.71, 11.626], [4.256, 4.711, 11.615], [6.295, 1.384, 11.745], [0.631, 0.128, 13.131], [4.412, 0.131, 13.134], [2.521, 3.334, 13.136], [-1.25, 3.191, 13.652], [2.52, 1.155, 13.919], [0.588, 4.422, 13.856], [6.299, 1.028, 14.012], [4.46, 4.416, 13.839], [2.53, 5.427, 14.718], [4.362, 2.204, 14.755], [-1.257, 5.558, 14.741], [0.684, 2.204, 14.762], [2.527, 1.126, 16.273], [0.625, 4.411, 16.239], [6.307, 1.118, 16.31], [4.422, 4.405, 16.225], [0.644, 2.233, 17.024], [-1.277, 5.481, 17.032], [4.416, 2.238, 17.019], [2.537, 5.464, 17.004], [4.407, 0.03, 17.726], [2.527, 3.304, 17.78], [0.634, 0.05, 17.801], [-1.241, 3.309, 17.805], [0.699, 2.253, 19.308], [-1.307, 5.452, 19.319], [4.372, 2.254, 19.285], [2.535, 5.427, 19.276], [-1.214, 3.27, 20.193], [0.625, 0.082, 20.184], [2.547, 3.318, 20.134], [4.325, -0.019, 20.02]]}, "structure_relaxed_in_r2scan": {"lattice_angstrom": [[7.553, 0.0, 0.0], [-3.777, 6.541, 0.0], [-2.358, 2.038, 36.213]], "species": ["Si", "Si", "Si", "Si", "Si", "Si", "Si", "Si", "Co", "Co", "Co", "Co", "Si", "Si", "Si", "C", "Si", "C", "C", "C", "C", "C", "C", "C", "C", "C", "C", "C", "C", "C", "C", "C", "C", "C", "C", "C", "C", "C", "C", "C", "C", "C", "C", "C", "C", "C", "C", "C", "C", "C", "C", "C", "C", "C", "C", "C", "C", "C", "C", "C", "C", "C", "C", "C", "C", "C", "C", "C", "C", "C", "C", "C", "C", "C", "C", "C", "C", "C", "C", "C", "C", "C", "C", "C", "C", "C", "C", "C", "C", "C", "C", "C", "C", "C", "C", "C", "C", "C", "C", "C", "C", "C", "C", "C", "C", "C", "C", "C", "C", "C", "C", "C", "C", "C", "C", "C", "C", "C", "C", "C", "C", "C", "C", "C", "C", "C", "C", "C", "C", "C", "C", "C", "C", "C", "C", "C", "C", "C", "C", "C", "C", "C", "C", "C", "C", "C", "C", "C", "C", "C", "C", "C", "C", "C", "C", "C", "C", "C", "C", "C", "C", "C", "C", "C", "C", "C", "C", "C", "C", "C", "C", "C", "C", "C", "C", "C", "C", "C", "C", "C", "C", "C", "C", "C", "C", "C", "C", "C", "C", "C", "C", "C", "C", "C", "C", "C", "C", "Si", "C", "Si", "Si", "Si", "Co", "Co", "Co", "Co", "Si", "Si", "Si", "Si", "Si", "Si", "Si", "Si", "Co", "Co", "Co", "Co", "Si", "Si", "Si", "Si", "Si", "Si", "Si", "Si", "Co", "Co", "Co", "Co", "Si", "Si", "Si", "Si", "Si", "Si", "Si", "Si", "Co", "Co", "Co", "Co"], "cartesian_positions_angstrom": [[-2.809, 5.642, -15.723], [-0.843, 2.414, -15.274], [1.107, 5.707, -15.23], [2.982, 2.456, -15.237], [3.102, 4.714, -13.834], [1.17, 1.571, -13.755], [-0.572, 4.607, -13.742], [4.863, 1.369, -13.744], [-2.486, 5.839, -13.633], [-0.862, 2.416, -12.978], [1.286, 5.837, -12.817], [3.156, 2.558, -12.828], [2.994, 0.275, -12.427], [7.128, 0.249, -12.423], [5.029, 3.876, -12.427], [2.333, 4.253, -12.071], [0.756, 3.339, -11.947], [1.254, 6.511, -10.554], [3.748, 2.193, -10.546], [7.541, 0.014, -10.564], [2.542, 0.013, -10.574], [5.04, 4.341, -10.562], [-1.25, 2.186, -10.504], [2.53, 4.368, -10.53], [0.029, 4.318, -10.466], [1.236, 2.225, -10.467], [-1.243, 5.079, -10.099], [1.261, 0.744, -10.094], [3.786, 0.735, -10.069], [3.79, 5.096, -10.072], [5.028, 2.894, -10.063], [6.279, 0.727, -10.064], [2.518, 2.913, -10.004], [1.264, 5.086, -10.005], [-0.027, 2.891, -9.917], [3.78, 5.09, -8.498], [-1.259, 5.087, -8.501], [1.258, 0.73, -8.502], [3.782, 0.731, -8.488], [5.03, 2.904, -8.48], [6.288, 0.725, -8.48], [2.52, 2.913, -8.465], [1.266, 5.09, -8.466], [-0.015, 2.898, -8.42], [-2.516, 5.818, -7.994], [-0.0, 5.816, -7.981], [2.519, 1.454, -7.98], [5.034, 1.455, -7.973], [2.522, 5.815, -7.969], [-0.004, 1.443, -7.957], [3.777, 3.638, -7.969], [-1.27, 3.636, -7.958], [1.257, 3.636, -7.948], [-0.003, 5.816, -6.431], [-2.517, 5.815, -6.436], [2.518, 1.451, -6.43], [5.036, 1.455, -6.426], [-0.003, 1.446, -6.417], [-1.267, 3.637, -6.417], [2.521, 5.815, -6.423], [1.259, 3.635, -6.415], [3.779, 3.637, -6.423], [3.776, 2.18, -5.916], [5.034, 0.001, -5.917], [2.516, -0.001, -5.917], [0.002, -0.003, -5.909], [-1.261, 2.18, -5.904], [1.259, 2.177, -5.911], [2.519, 4.362, -5.908], [-0.004, 4.364, -5.909], [-2.519, 4.366, -5.908], [3.776, 6.54, -4.367], [3.775, 2.179, -4.372], [1.26, 2.178, -4.37], [5.035, -0.0, -4.373], [6.294, 2.181, -4.362], [2.519, 0.002, -4.372], [2.518, 4.363, -4.367], [-0.003, 4.364, -4.368], [-2.519, 4.363, -4.367], [5.032, 2.908, -3.855], [3.776, 5.088, -3.852], [6.292, 0.725, -3.854], [0.003, 2.909, -3.856], [-1.26, 5.091, -3.854], [1.259, 0.725, -3.854], [2.518, 2.908, -3.855], [1.257, 5.088, -3.855], [3.777, 0.727, -3.855], [5.036, 2.907, -2.313], [3.777, 5.088, -2.313], [6.294, 0.727, -2.313], [0.0, 2.907, -2.313], [-1.259, 5.088, -2.313], [1.259, 0.727, -2.313], [2.518, 2.907, -2.313], [1.259, 5.088, -2.313], [3.777, 0.727, -2.313], [-1.259, 3.634, -1.799], [-2.518, 5.814, -1.799], [0.0, 1.454, -1.799], [1.259, 3.634, -1.799], [0.0, 5.814, -1.799], [2.518, 1.454, -1.799], [3.777, 3.634, -1.799], [2.518, 5.814, -1.799], [5.036, 1.454, -1.799], [-1.259, 3.634, -0.257], [-2.518, 5.814, -0.257], [0.0, 1.454, -0.257], [1.259, 3.634, -0.257], [0.0, 5.814, -0.257], [2.518, 1.454, -0.257], [3.777, 3.634, -0.257], [2.518, 5.814, -0.257], [5.036, 1.454, -0.257], [0.0, 4.361, 0.257], [-1.259, 6.541, 0.257], [1.259, 2.18, 0.257], [2.518, 4.361, 0.257], [1.259, 6.541, 0.257], [3.777, 2.18, 0.257], [5.036, 4.361, 0.257], [0.0, 0.0, 0.257], [-1.259, 2.18, 0.257], [0.0, 4.361, 1.799], [-1.259, 6.541, 1.799], [1.259, 2.18, 1.799], [2.518, 4.361, 1.799], [1.259, 6.541, 1.799], [3.777, 2.18, 1.799], [5.036, 4.361, 1.799], [0.0, 0.0, 1.799], [-1.259, 2.18, 1.799], [1.259, 5.088, 2.313], [3.777, 0.727, 2.313], [2.518, 2.907, 2.313], [3.777, 5.088, 2.313], [6.294, 0.727, 2.313], [5.036, 2.907, 2.313], [-1.259, 5.088, 2.313], [1.259, 0.727, 2.313], [0.0, 2.907, 2.313], [1.259, 5.088, 3.854], [3.777, 0.727, 3.857], [2.518, 2.907, 3.855], [3.778, 5.087, 3.855], [6.295, 0.728, 3.853], [5.038, 2.907, 3.853], [-1.259, 5.088, 3.857], [1.259, 0.726, 3.857], [-0.002, 2.908, 3.853], [2.518, 5.817, 4.363], [3.785, 3.63, 4.364], [1.251, 3.63, 4.364], [5.036, 1.458, 4.367], [-0.001, 1.458, 4.369], [-2.515, 5.813, 4.372], [-0.002, 5.814, 4.371], [2.518, 1.453, 4.368], [-1.259, 3.636, 4.373], [2.521, 5.816, 5.895], [3.785, 3.629, 5.904], [1.249, 3.625, 5.904], [5.037, 1.456, 5.913], [-0.002, 1.46, 5.915], [-2.518, 5.814, 5.923], [-0.0, 5.817, 5.92], [2.521, 1.451, 5.916], [-1.258, 3.637, 5.932], [2.516, 4.343, 6.364], [5.038, 0.006, 6.408], [0.0, 0.01, 6.411], [1.263, 2.172, 6.425], [3.776, 2.176, 6.425], [2.517, 0.005, 6.432], [-0.002, 4.364, 6.444], [6.293, 2.185, 6.443], [5.038, 4.361, 6.447], [2.519, 4.329, 7.86], [5.041, 0.003, 7.947], [-0.002, 0.004, 7.951], [1.267, 2.168, 8.01], [3.77, 2.168, 8.01], [2.519, 0.011, 8.014], [-1.258, 2.194, 8.015], [0.016, 4.369, 8.036], [5.02, 4.369, 8.044], [3.724, 5.091, 8.41], [1.31, 5.09, 8.408], [6.296, 0.739, 8.476], [2.519, 2.918, 8.454], [5.019, 2.9, 8.51], [0.019, 2.903, 8.509], [-1.257, 5.114, 8.514], [1.237, 0.709, 8.496], [3.802, 0.707, 8.487], [2.509, 5.23, 9.889], [6.292, 0.512, 10.017], [4.634, 2.661, 10.373], [0.417, 2.666, 10.368], [-1.256, 5.631, 10.367], [0.636, 0.4, 10.767], [4.419, 0.381, 10.785], [2.526, 3.358, 10.91], [-1.253, 3.68, 11.61], [2.532, 1.252, 11.698], [0.781, 4.699, 11.694], [4.273, 4.71, 11.674], [6.312, 1.404, 11.789], [0.61, 0.154, 13.18], [4.414, 0.157, 13.186], [2.515, 3.36, 13.208], [-1.258, 3.248, 13.684], [2.514, 1.172, 13.986], [0.589, 4.463, 13.942], [6.293, 1.097, 14.094], [4.445, 4.459, 13.927], [2.52, 5.474, 14.761], [4.356, 2.238, 14.806], [-1.265, 5.585, 14.802], [0.678, 2.24, 14.805], [2.487, 1.159, 16.33], [0.599, 4.451, 16.298], [6.267, 1.163, 16.375], [4.384, 4.449, 16.288], [0.604, 2.271, 17.077], [-1.3, 5.529, 17.104], [4.365, 2.281, 17.077], [2.504, 5.512, 17.056], [4.374, 0.075, 17.796], [2.475, 3.348, 17.84], [0.602, 0.089, 17.855], [-1.286, 3.361, 17.852], [0.62, 2.299, 19.368], [-1.357, 5.517, 19.394], [4.304, 2.306, 19.357], [2.462, 5.49, 19.342], [-1.288, 3.345, 20.203], [0.574, 0.122, 20.207], [2.457, 3.366, 20.181], [4.294, 0.058, 20.078]]}}, {"contact_face": "(111)", "contact_strains_percent": [2.3, 2.3], "area_angstrom2": 38.4, "formula": "C140Co15Si30", "electron_barrier_eV": 4.49, "hole_barrier_eV": 0.81, "interface_energy_J_per_m2": 3.29, "k_mesh": [6, 6, 1], "largest_force_eV_per_angstrom": 0.124, "relaxation_settled": true, "thickest_mixed_layer_angstrom": 0.0, "contact_atoms": 45, "contact_atoms_over_3.6_angstrom_from_the_semiconductors": 27, "structure_from_the_learned_potential": {"lattice_angstrom": [[-1.259, 6.541, 0.0], [-5.035, -4.361, 0.0], [-1.532, -2.571, 35.894]], "species": ["Si", "Si", "Si", "Si", "Si", "Si", "Co", "Co", "Si", "Si", "Si", "Co", "C", "C", "C", "C", "C", "C", "C", "C", "C", "C", "C", "C", "C", "C", "C", "C", "C", "C", "C", "C", "C", "C", "C", "C", "C", "C", "C", "C", "C", "C", "C", "C", "C", "C", "C", "C", "C", "C", "C", "C", "C", "C", "C", "C", "C", "C", "C", "C", "C", "C", "C", "C", "C", "C", "C", "C", "C", "C", "C", "C", "C", "C", "C", "C", "C", "C", "C", "C", "C", "C", "C", "C", "C", "C", "C", "C", "C", "C", "C", "C", "C", "C", "C", "C", "C", "C", "C", "C", "C", "C", "C", "C", "C", "C", "C", "C", "C", "C", "C", "C", "C", "C", "C", "C", "C", "C", "C", "C", "C", "C", "C", "C", "C", "C", "C", "C", "C", "C", "C", "C", "C", "C", "C", "C", "C", "C", "C", "C", "C", "C", "C", "C", "C", "C", "C", "C", "C", "C", "C", "C", "Co", "Si", "Si", "Si", "Co", "Co", "Si", "Si", "Si", "Si", "Si", "Si", "Co", "Co", "Co", "Si", "Si", "Si", "Si", "Si", "Si", "Co", "Co", "Co", "Si", "Si", "Si", "Si", "Si", "Si", "Co", "Co", "Co"], "cartesian_positions_angstrom": [[-3.335, -2.398, -13.555], [-2.226, 1.296, -13.252], [-1.001, 4.949, -13.108], [-4.116, 0.174, -11.447], [-2.832, 3.527, -11.646], [-0.597, 0.668, -11.462], [-3.833, -2.161, -11.51], [-1.262, 5.08, -10.754], [-0.6, 2.925, -10.313], [-4.762, 2.442, -10.336], [-2.231, -1.023, -10.328], [-2.544, 1.447, -10.076], [-1.265, 5.082, -8.55], [-5.03, 2.875, -8.501], [-5.068, -1.455, -8.499], [-2.503, -1.45, -8.499], [-3.732, 0.752, -8.422], [-2.512, 2.837, -8.42], [-1.316, 0.746, -8.422], [-5.052, -2.915, -8.034], [-3.774, -0.723, -8.033], [-3.768, 3.607, -8.028], [-1.259, -0.723, -7.995], [-5.033, 1.435, -7.999], [-1.274, 3.629, -7.991], [-2.522, 1.444, -7.858], [-3.782, -0.734, -6.432], [-5.039, -2.914, -6.434], [-3.772, 3.625, -6.432], [-1.258, -0.728, -6.422], [-5.04, 1.448, -6.425], [-1.263, 3.628, -6.421], [-2.52, 1.448, -6.345], [-3.775, -2.192, -5.933], [-1.263, 6.538, -5.914], [-5.038, -0.002, -5.918], [-2.518, 4.356, -5.915], [-3.785, 2.176, -5.895], [-2.522, -0.01, -5.9], [-1.257, 2.175, -5.895], [-3.779, -2.181, -4.374], [-5.037, -4.367, -4.365], [-3.785, 2.181, -4.357], [-5.038, -0.005, -4.37], [-2.521, -0.016, -4.361], [-2.52, 4.358, -4.368], [-1.252, 2.178, -4.358], [-5.034, -1.457, -3.852], [-1.261, 5.081, -3.853], [-3.78, 0.72, -3.854], [-5.041, 2.908, -3.854], [-1.262, 0.719, -3.852], [-2.518, 2.904, -3.853], [-2.52, -1.464, -3.852], [-5.036, -1.454, -2.313], [-1.259, 5.088, -2.313], [-3.777, 0.727, -2.313], [-5.036, 2.907, -2.313], [-1.259, 0.727, -2.313], [-2.518, 2.907, -2.313], [-2.518, -1.454, -2.313], [-3.777, -0.727, -1.799], [-5.036, 1.454, -1.799], [-2.518, 1.454, -1.799], [-3.777, 3.634, -1.799], [-5.036, -2.907, -1.799], [-1.259, 3.634, -1.799], [-1.259, -0.727, -1.799], [-3.777, -0.727, -0.257], [-5.036, 1.454, -0.257], [-2.518, 1.454, -0.257], [-3.777, 3.634, -0.257], [-5.036, -2.907, -0.257], [-1.259, 3.634, -0.257], [-1.259, -0.727, -0.257], [-2.518, 0.0, 0.257], [-3.777, 2.18, 0.257], [-1.259, 2.18, 0.257], [-2.518, 4.361, 0.257], [-3.777, -2.18, 0.257], [-5.036, 0.0, 0.257], [-1.259, 6.541, 0.257], [-2.518, 0.0, 1.799], [-3.777, 2.18, 1.799], [-1.259, 2.18, 1.799], [-2.518, 4.361, 1.799], [-3.777, -2.18, 1.799], [-5.036, 0.0, 1.799], [-1.259, 6.541, 1.799], [-1.259, 0.727, 2.313], [-2.518, 2.907, 2.313], [-5.036, -1.454, 2.313], [-1.259, 5.088, 2.313], [-2.518, -1.454, 2.313], [-3.777, 0.727, 2.313], [-5.036, 2.907, 2.313], [-1.257, 0.728, 3.852], [-2.52, 2.902, 3.852], [-5.036, -1.454, 3.852], [-1.258, 5.086, 3.852], [-2.521, -1.455, 3.852], [-3.78, 0.727, 3.852], [-5.036, 2.913, 3.851], [-3.779, -0.727, 4.368], [-3.775, 3.635, 4.368], [-1.259, -0.727, 4.364], [-2.517, 1.449, 4.367], [-5.036, -2.905, 4.369], [-1.262, 3.63, 4.363], [-5.037, 1.458, 4.363], [-3.777, 3.637, 5.909], [-1.255, -0.728, 5.905], [-3.774, -0.727, 5.907], [-2.517, 1.454, 5.907], [-1.263, 3.633, 5.907], [-5.035, -2.908, 5.912], [-5.04, 1.454, 5.902], [-2.509, -0.003, 6.413], [-3.779, 2.186, 6.413], [-3.776, -2.177, 6.423], [-1.26, 2.18, 6.422], [-6.295, 2.179, 6.425], [-5.041, -0.002, 6.413], [-2.52, 4.364, 6.427], [-3.772, 2.187, 7.953], [-5.043, -0.002, 7.951], [-2.517, 0.0, 7.95], [-5.038, -4.358, 7.973], [-3.776, -2.181, 7.969], [-1.258, 2.184, 7.97], [-2.52, 4.36, 7.987], [-3.781, 0.727, 8.403], [-5.03, -1.458, 8.474], [-5.04, 2.904, 8.476], [-1.262, 0.734, 8.475], [-2.513, 2.907, 8.49], [-2.522, -1.45, 8.486], [-1.262, 5.092, 8.488], [-3.778, 0.726, 9.915], [-5.038, 2.9, 10.047], [-1.264, 0.735, 10.046], [-5.023, -1.452, 10.04], [-1.246, 5.09, 10.085], [-2.522, 2.896, 10.088], [-2.524, -1.44, 10.08], [-2.564, 1.42, 10.472], [-4.983, 1.432, 10.475], [-3.78, -0.671, 10.47], [-1.268, -0.701, 10.552], [-1.229, 3.631, 10.551], [-3.793, 3.619, 10.553], [-5.033, -2.908, 10.594], [-3.757, 0.723, 12.135], [-1.538, -0.265, 12.388], [-5.698, -0.749, 12.372], [-4.069, 3.205, 12.388], [-5.04, -2.907, 12.806], [-2.47, 4.341, 13.565], [-5.704, 1.511, 13.52], [-2.187, 2.004, 13.51], [-3.468, -1.345, 13.704], [-5.3, -2.771, 15.163], [-4.077, 0.878, 15.306], [-2.971, 4.57, 15.614], [-3.753, -1.23, 15.975], [-6.204, 1.557, 15.846], [-2.442, 2.362, 15.761], [-5.803, -0.594, 16.732], [-1.976, 0.238, 16.694], [-4.59, 3.049, 16.715], [-3.718, -1.272, 18.283], [-6.215, 1.591, 18.234], [-2.452, 2.357, 18.211], [-5.841, -0.588, 19.011], [-1.995, 0.194, 18.94], [-4.548, 3.072, 18.975], [-2.879, 4.556, 19.716], [-4.116, 0.879, 19.672], [-5.382, -2.75, 19.741], [-5.859, -0.637, 21.259], [-2.032, 0.2, 21.22], [-4.505, 3.094, 21.237], [-2.891, 4.584, 22.098], [-4.084, 0.832, 21.978], [-5.394, -2.762, 22.195]]}, "structure_relaxed_in_r2scan": {"lattice_angstrom": [[-1.259, 6.541, 0.0], [-5.035, -4.361, 0.0], [-1.192, -2.764, 35.857]], "species": ["Si", "Si", "Si", "Si", "Si", "Si", "Co", "Co", "Si", "Si", "Si", "Co", "C", "C", "C", "C", "C", "C", "C", "C", "C", "C", "C", "C", "C", "C", "C", "C", "C", "C", "C", "C", "C", "C", "C", "C", "C", "C", "C", "C", "C", "C", "C", "C", "C", "C", "C", "C", "C", "C", "C", "C", "C", "C", "C", "C", "C", "C", "C", "C", "C", "C", "C", "C", "C", "C", "C", "C", "C", "C", "C", "C", "C", "C", "C", "C", "C", "C", "C", "C", "C", "C", "C", "C", "C", "C", "C", "C", "C", "C", "C", "C", "C", "C", "C", "C", "C", "C", "C", "C", "C", "C", "C", "C", "C", "C", "C", "C", "C", "C", "C", "C", "C", "C", "C", "C", "C", "C", "C", "C", "C", "C", "C", "C", "C", "C", "C", "C", "C", "C", "C", "C", "C", "C", "C", "C", "C", "C", "C", "C", "C", "C", "C", "C", "C", "C", "C", "C", "C", "C", "C", "C", "Co", "Si", "Si", "Si", "Co", "Co", "Si", "Si", "Si", "Si", "Si", "Si", "Co", "Co", "Co", "Si", "Si", "Si", "Si", "Si", "Si", "Co", "Co", "Co", "Si", "Si", "Si", "Si", "Si", "Si", "Co", "Co", "Co"], "cartesian_positions_angstrom": [[-3.675, -2.25, -13.396], [-2.449, 1.417, -13.126], [-1.194, 5.04, -13.118], [-4.146, 0.131, -11.506], [-2.863, 3.546, -11.558], [-0.542, 0.704, -11.52], [-3.785, -2.17, -11.274], [-1.259, 5.094, -10.802], [-0.675, 2.944, -10.307], [-4.73, 2.34, -10.307], [-2.167, -0.905, -10.308], [-2.525, 1.45, -10.152], [-1.259, 5.089, -8.52], [-5.028, 2.89, -8.491], [-5.055, -1.449, -8.495], [-2.504, -1.44, -8.492], [-3.73, 0.759, -8.429], [-2.511, 2.852, -8.43], [-1.309, 0.751, -8.429], [-5.046, -2.908, -8.035], [-3.772, -0.716, -8.037], [-3.768, 3.626, -8.034], [-1.252, -0.716, -7.992], [-5.03, 1.442, -7.993], [-1.27, 3.636, -7.992], [-2.517, 1.454, -7.86], [-3.779, -0.724, -6.441], [-5.037, -2.909, -6.439], [-3.773, 3.634, -6.439], [-1.254, -0.722, -6.423], [-5.035, 1.448, -6.423], [-1.264, 3.637, -6.423], [-2.517, 1.453, -6.36], [-3.776, -2.18, -5.936], [-1.257, 6.542, -5.921], [-5.036, -0.002, -5.92], [-2.519, 4.362, -5.92], [-3.779, 2.182, -5.9], [-2.519, -0.005, -5.901], [-1.255, 2.182, -5.899], [-3.776, -2.182, -4.374], [-5.034, -4.36, -4.371], [-3.782, 2.184, -4.363], [-5.036, -0.002, -4.37], [-2.518, -0.007, -4.363], [-2.52, 4.361, -4.37], [-1.252, 2.183, -4.362], [-5.032, -1.454, -3.854], [-1.259, 5.088, -3.859], [-3.778, 0.725, -3.855], [-5.036, 2.907, -3.854], [-1.257, 0.725, -3.854], [-2.517, 2.908, -3.855], [-2.519, -1.456, -3.854], [-5.036, -1.454, -2.313], [-1.259, 5.088, -2.313], [-3.777, 0.727, -2.313], [-5.036, 2.907, -2.313], [-1.259, 0.727, -2.313], [-2.518, 2.907, -2.313], [-2.518, -1.454, -2.313], [-3.777, -0.727, -1.799], [-5.036, 1.454, -1.799], [-2.518, 1.454, -1.799], [-3.777, 3.634, -1.799], [-5.036, -2.907, -1.799], [-1.259, 3.634, -1.799], [-1.259, -0.727, -1.799], [-3.777, -0.727, -0.257], [-5.036, 1.454, -0.257], [-2.518, 1.454, -0.257], [-3.777, 3.634, -0.257], [-5.036, -2.907, -0.257], [-1.259, 3.634, -0.257], [-1.259, -0.727, -0.257], [-2.518, 0.0, 0.257], [-3.777, 2.18, 0.257], [-1.259, 2.18, 0.257], [-2.518, 4.361, 0.257], [-3.777, -2.18, 0.257], [-5.036, 0.0, 0.257], [-1.259, 6.541, 0.257], [-2.518, 0.0, 1.799], [-3.777, 2.18, 1.799], [-1.259, 2.18, 1.799], [-2.518, 4.361, 1.799], [-3.777, -2.18, 1.799], [-5.036, 0.0, 1.799], [-1.259, 6.541, 1.799], [-1.259, 0.727, 2.313], [-2.518, 2.907, 2.313], [-5.036, -1.454, 2.313], [-1.259, 5.088, 2.313], [-2.518, -1.454, 2.313], [-3.777, 0.727, 2.313], [-5.036, 2.907, 2.313], [-1.257, 0.726, 3.855], [-2.519, 2.905, 3.854], [-5.036, -1.454, 3.855], [-1.262, 5.087, 3.854], [-2.518, -1.452, 3.854], [-3.78, 0.728, 3.855], [-5.034, 2.91, 3.855], [-3.777, -0.727, 4.367], [-3.774, 3.637, 4.368], [-1.258, -0.728, 4.371], [-2.517, 1.451, 4.367], [-5.035, -2.907, 4.37], [-1.262, 3.632, 4.366], [-5.039, 1.456, 4.365], [-3.777, 3.637, 5.911], [-1.258, -0.729, 5.913], [-3.778, -0.728, 5.909], [-2.519, 1.454, 5.909], [-1.262, 3.634, 5.909], [-5.037, -2.906, 5.915], [-5.039, 1.457, 5.907], [-2.514, -0.004, 6.418], [-3.777, 2.187, 6.418], [-3.776, -2.18, 6.426], [-1.262, 2.182, 6.425], [-6.296, 2.18, 6.426], [-5.043, 0.0, 6.414], [-2.518, 4.36, 6.431], [-3.775, 2.185, 7.957], [-5.041, -0.003, 7.952], [-2.513, -0.002, 7.956], [-5.038, -4.361, 7.976], [-3.775, -2.183, 7.974], [-1.257, 2.184, 7.974], [-2.518, 4.362, 7.992], [-3.778, 0.726, 8.413], [-5.029, -1.456, 8.478], [-5.04, 2.902, 8.478], [-1.259, 0.735, 8.48], [-2.514, 2.905, 8.494], [-2.522, -1.454, 8.493], [-1.257, 5.09, 8.493], [-3.776, 0.727, 9.917], [-5.04, 2.897, 10.05], [-1.262, 0.741, 10.052], [-5.02, -1.455, 10.045], [-1.247, 5.088, 10.088], [-2.519, 2.896, 10.088], [-2.523, -1.444, 10.084], [-2.563, 1.423, 10.483], [-4.986, 1.431, 10.482], [-3.779, -0.672, 10.484], [-1.266, -0.706, 10.55], [-1.234, 3.629, 10.55], [-3.788, 3.62, 10.549], [-5.032, -2.907, 10.578], [-3.757, 0.734, 12.21], [-1.556, -0.216, 12.374], [-5.635, -0.762, 12.358], [-4.08, 3.14, 12.375], [-5.03, -2.913, 12.85], [-2.472, 4.346, 13.478], [-5.719, 1.491, 13.519], [-2.15, 2.024, 13.528], [-3.443, -1.372, 13.66], [-5.204, -2.836, 15.164], [-3.95, 0.781, 15.182], [-2.816, 4.466, 15.56], [-3.597, -1.325, 15.967], [-6.064, 1.479, 15.828], [-2.329, 2.264, 15.818], [-5.673, -0.68, 16.697], [-1.852, 0.139, 16.685], [-4.461, 2.96, 16.682], [-3.62, -1.362, 18.262], [-6.115, 1.521, 18.209], [-2.35, 2.268, 18.2], [-5.717, -0.659, 18.976], [-1.901, 0.108, 18.935], [-4.443, 2.98, 18.946], [-2.774, 4.455, 19.692], [-4.001, 0.806, 19.674], [-5.267, -2.826, 19.707], [-5.779, -0.661, 21.232], [-1.949, 0.122, 21.218], [-4.45, 2.987, 21.227], [-2.838, 4.473, 22.032], [-4.042, 0.774, 21.983], [-5.285, -2.796, 22.048]]}}, {"contact_face": "(111)", "contact_strains_percent": [2.3, 2.3], "area_angstrom2": 38.4, "formula": "C140Co15Si30", "electron_barrier_eV": 4.51, "hole_barrier_eV": 0.79, "interface_energy_J_per_m2": 3.46, "k_mesh": [6, 6, 1], "largest_force_eV_per_angstrom": 0.229, "relaxation_settled": true, "thickest_mixed_layer_angstrom": 0.0, "contact_atoms": 45, "contact_atoms_over_3.6_angstrom_from_the_semiconductors": 27, "structure_from_the_learned_potential": {"lattice_angstrom": [[-1.259, 6.541, 0.0], [-5.035, -4.361, 0.0], [-0.808, -3.188, 35.899]], "species": ["Si", "Si", "Si", "Si", "Si", "Si", "Co", "Co", "Si", "Si", "Si", "Co", "C", "C", "C", "C", "C", "C", "C", "C", "C", "C", "C", "C", "C", "C", "C", "C", "C", "C", "C", "C", "C", "C", "C", "C", "C", "C", "C", "C", "C", "C", "C", "C", "C", "C", "C", "C", "C", "C", "C", "C", "C", "C", "C", "C", "C", "C", "C", "C", "C", "C", "C", "C", "C", "C", "C", "C", "C", "C", "C", "C", "C", "C", "C", "C", "C", "C", "C", "C", "C", "C", "C", "C", "C", "C", "C", "C", "C", "C", "C", "C", "C", "C", "C", "C", "C", "C", "C", "C", "C", "C", "C", "C", "C", "C", "C", "C", "C", "C", "C", "C", "C", "C", "C", "C", "C", "C", "C", "C", "C", "C", "C", "C", "C", "C", "C", "C", "C", "C", "C", "C", "C", "C", "C", "C", "C", "C", "C", "C", "C", "C", "C", "C", "C", "C", "C", "C", "C", "C", "C", "C", "Co", "Si", "Si", "Si", "Co", "Co", "Si", "Si", "Si", "Si", "Si", "Si", "Co", "Co", "Co", "Si", "Si", "Si", "Si", "Si", "Si", "Co", "Co", "Co", "Si", "Si", "Si", "Si", "Si", "Si", "Co", "Co", "Co"], "cartesian_positions_angstrom": [[-3.714, 0.257, -15.612], [-5.002, -3.207, -15.261], [-2.488, 4.082, -15.166], [-3.375, -1.583, -13.698], [-5.996, 1.562, -13.503], [-1.912, 2.206, -13.504], [-3.781, 0.787, -13.566], [-2.512, 4.36, -12.823], [-1.974, -0.019, -12.384], [-4.064, 2.719, -12.361], [-5.285, -0.491, -12.385], [-5.037, -2.89, -12.19], [-2.517, 4.367, -10.638], [-5.044, -0.037, -10.535], [-3.795, 2.216, -10.534], [-2.48, 0.006, -10.54], [-5.023, -4.301, -10.48], [-3.831, -2.208, -10.475], [-1.201, 2.139, -10.479], [-1.266, 5.098, -10.112], [-2.493, 2.916, -10.114], [-2.522, -1.468, -10.107], [-3.775, 0.73, -10.09], [-5.04, 2.917, -9.954], [-5.039, -1.467, -9.956], [-1.24, 0.725, -9.964], [-1.264, 5.093, -8.496], [-3.78, 0.734, -8.495], [-2.518, -1.462, -8.494], [-2.507, 2.904, -8.5], [-5.036, -1.446, -8.432], [-5.027, 2.907, -8.43], [-1.255, 0.722, -8.437], [-1.261, -0.736, -7.966], [-5.04, 1.449, -7.968], [-3.762, 3.637, -7.962], [-1.265, 3.638, -7.966], [-3.77, -0.721, -7.969], [-2.517, 1.45, -7.967], [-5.034, -2.904, -7.933], [-1.259, -0.732, -6.417], [-3.773, -0.734, -6.422], [-3.768, 3.63, -6.413], [-1.262, 3.637, -6.419], [-5.038, 1.446, -6.423], [-2.518, 1.451, -6.418], [-5.032, -2.91, -6.408], [0.001, -0.004, -5.901], [-5.033, -0.002, -5.904], [-2.521, -0.007, -5.907], [-3.775, 2.173, -5.908], [-1.257, 2.182, -5.907], [-3.77, -2.185, -5.898], [-2.515, 4.36, -5.904], [-2.518, 0.005, -4.364], [-1.262, 6.539, -4.361], [-5.034, 0.0, -4.361], [-1.259, 2.187, -4.366], [-3.776, 2.182, -4.365], [-2.519, 4.364, -4.365], [-3.774, -2.178, -4.359], [-5.034, -1.451, -3.85], [-1.259, 5.086, -3.848], [-3.776, 0.73, -3.852], [-5.034, 2.906, -3.85], [-1.261, 0.732, -3.851], [-2.518, 2.909, -3.852], [-2.516, -1.449, -3.849], [-5.036, -1.454, -2.313], [-1.259, 5.088, -2.313], [-3.777, 0.727, -2.313], [-5.036, 2.907, -2.313], [-1.259, 0.727, -2.313], [-2.518, 2.907, -2.313], [-2.518, -1.454, -2.313], [-3.777, -0.727, -1.799], [-5.036, 1.454, -1.799], [-2.518, 1.454, -1.799], [-3.777, 3.634, -1.799], [-5.036, -2.907, -1.799], [-1.259, 3.634, -1.799], [-1.259, -0.727, -1.799], [-3.777, -0.727, -0.257], [-5.036, 1.454, -0.257], [-2.518, 1.454, -0.257], [-3.777, 3.634, -0.257], [-5.036, -2.907, -0.257], [-1.259, 3.634, -0.257], [-1.259, -0.727, -0.257], [-2.518, 0.0, 0.257], [-3.777, 2.18, 0.257], [-1.259, 2.18, 0.257], [-2.518, 4.361, 0.257], [-3.777, -2.18, 0.257], [-5.036, 0.0, 0.257], [-1.259, 6.541, 0.257], [-2.518, 0.0, 1.799], [-3.777, 2.18, 1.799], [-1.259, 2.18, 1.799], [-2.518, 4.361, 1.799], [-3.777, -2.18, 1.799], [-5.036, 0.0, 1.799], [-1.259, 6.541, 1.799], [-1.259, 0.727, 2.313], [-2.518, 2.907, 2.313], [-5.036, -1.454, 2.313], [-1.259, 5.088, 2.313], [-2.518, -1.454, 2.313], [-3.777, 0.727, 2.313], [-5.036, 2.907, 2.313], [-1.262, 0.724, 3.853], [-2.513, 2.909, 3.854], [-5.04, -1.456, 3.858], [-1.263, 5.092, 3.847], [-2.52, -1.451, 3.845], [-3.776, 0.728, 3.853], [-5.034, 2.91, 3.847], [-5.039, 1.456, 4.361], [-3.773, 3.642, 4.356], [-1.267, -0.73, 4.367], [-3.775, -0.732, 4.364], [-5.036, -2.909, 4.363], [-1.264, 3.639, 4.366], [-2.513, 1.454, 4.367], [-5.038, 1.454, 5.881], [-1.273, -0.729, 5.914], [-3.773, 3.641, 5.908], [-5.034, -2.903, 5.912], [-3.772, -0.731, 5.916], [-1.257, 3.631, 5.912], [-2.511, 1.454, 5.916], [-3.777, 2.181, 6.379], [-1.266, 6.539, 6.375], [-5.032, 0.001, 6.379], [-2.51, 4.366, 6.438], [-2.528, 0.002, 6.442], [-3.77, -2.187, 6.444], [-1.254, 2.182, 6.446], [-3.79, 2.183, 7.907], [-6.29, 2.169, 7.903], [-5.024, 0.015, 7.901], [-1.264, 2.186, 8.045], [-2.529, 0.003, 8.053], [-2.509, 4.383, 8.059], [-3.778, -2.188, 8.064], [-3.825, 0.767, 8.42], [-1.192, 5.114, 8.426], [-5.046, 2.844, 8.425], [-2.561, 2.907, 8.484], [-5.03, -1.406, 8.487], [-1.234, 0.698, 8.481], [-2.521, -1.45, 8.581], [-5.007, 1.454, 10.139], [-3.064, 2.9, 10.324], [-4.724, -0.919, 10.315], [-0.981, 0.184, 10.312], [-2.519, -1.46, 10.78], [-1.193, 2.152, 11.433], [-4.085, -3.032, 11.455], [-3.073, 0.721, 11.595], [-1.675, 4.455, 11.601], [-2.793, -1.374, 13.136], [-5.334, 1.519, 13.23], [-1.671, 2.296, 13.497], [-4.558, -2.849, 13.711], [-3.32, 0.798, 13.871], [-1.976, 4.493, 13.918], [-1.197, 0.074, 14.674], [-4.911, -0.662, 14.662], [-3.725, 3.038, 14.662], [-4.552, -2.833, 16.162], [-3.284, 0.814, 16.204], [-2.005, 4.458, 16.222], [-1.2, 0.102, 16.956], [-4.935, -0.676, 16.92], [-3.702, 3.012, 16.932], [-2.864, -1.362, 17.691], [-1.591, 2.285, 17.677], [-5.374, 1.521, 17.622], [-1.265, 0.091, 19.21], [-4.933, -0.624, 19.187], [-3.65, 2.973, 19.195], [-2.876, -1.373, 20.14], [-1.558, 2.315, 20.075], [-5.405, 1.471, 19.93]]}, "structure_relaxed_in_r2scan": {"lattice_angstrom": [[-1.259, 6.541, 0.0], [-5.035, -4.361, 0.0], [-0.23, -3.647, 35.875]], "species": ["Si", "Si", "Si", "Si", "Si", "Si", "Co", "Co", "Si", "Si", "Si", "Co", "C", "C", "C", "C", "C", "C", "C", "C", "C", "C", "C", "C", "C", "C", "C", "C", "C", "C", "C", "C", "C", "C", "C", "C", "C", "C", "C", "C", "C", "C", "C", "C", "C", "C", "C", "C", "C", "C", "C", "C", "C", "C", "C", "C", "C", "C", "C", "C", "C", "C", "C", "C", "C", "C", "C", "C", "C", "C", "C", "C", "C", "C", "C", "C", "C", "C", "C", "C", "C", "C", "C", "C", "C", "C", "C", "C", "C", "C", "C", "C", "C", "C", "C", "C", "C", "C", "C", "C", "C", "C", "C", "C", "C", "C", "C", "C", "C", "C", "C", "C", "C", "C", "C", "C", "C", "C", "C", "C", "C", "C", "C", "C", "C", "C", "C", "C", "C", "C", "C", "C", "C", "C", "C", "C", "C", "C", "C", "C", "C", "C", "C", "C", "C", "C", "C", "C", "C", "C", "C", "C", "Co", "Si", "Si", "Si", "Co", "Co", "Si", "Si", "Si", "Si", "Si", "Si", "Co", "Co", "Co", "Si", "Si", "Si", "Si", "Si", "Si", "Co", "Co", "Co", "Si", "Si", "Si", "Si", "Si", "Si", "Co", "Co", "Co"], "cartesian_positions_angstrom": [[-3.98, 0.697, -15.538], [-5.153, -2.934, -15.206], [-2.632, 4.346, -15.18], [-3.397, -1.589, -13.582], [-5.94, 1.539, -13.642], [-1.935, 2.222, -13.543], [-3.722, 0.728, -13.443], [-2.502, 4.367, -12.862], [-1.852, -0.032, -12.368], [-4.064, 2.726, -12.378], [-5.331, -0.504, -12.386], [-5.011, -2.891, -12.21], [-2.517, 4.369, -10.63], [-5.054, -0.018, -10.546], [-3.802, 2.216, -10.538], [-2.488, 0.015, -10.538], [-5.036, -4.292, -10.487], [-3.837, -2.193, -10.475], [-1.212, 2.154, -10.48], [-1.273, 5.112, -10.109], [-2.502, 2.915, -10.114], [-2.524, -1.459, -10.112], [-3.783, 0.736, -10.107], [-5.046, 2.924, -9.966], [-5.048, -1.447, -9.966], [-1.253, 0.737, -9.963], [-1.27, 5.107, -8.502], [-3.78, 0.732, -8.507], [-2.528, -1.457, -8.499], [-2.506, 2.913, -8.498], [-5.04, -1.443, -8.441], [-5.038, 2.911, -8.441], [-1.264, 0.73, -8.439], [-1.268, -0.727, -7.975], [-5.039, 1.454, -7.974], [-3.772, 3.638, -7.974], [-1.262, 3.651, -7.976], [-3.78, -0.719, -7.976], [-2.524, 1.458, -7.976], [-5.04, -2.899, -7.936], [-1.267, -0.73, -6.425], [-3.774, -0.72, -6.426], [-3.773, 3.639, -6.423], [-1.267, 3.646, -6.426], [-5.04, 1.455, -6.424], [-2.526, 1.463, -6.427], [-5.038, -2.902, -6.411], [-0.007, 0.001, -5.911], [-5.038, 0.005, -5.912], [-2.52, 0.007, -5.914], [-3.78, 2.186, -5.916], [-1.266, 2.188, -5.911], [-3.775, -2.175, -5.909], [-2.522, 4.365, -5.908], [-2.518, 0.002, -4.37], [-1.26, 6.54, -4.368], [-5.036, -0.0, -4.366], [-1.262, 2.182, -4.368], [-3.78, 2.18, -4.373], [-2.519, 4.363, -4.368], [-3.777, -2.177, -4.367], [-5.038, -1.454, -3.854], [-1.261, 5.088, -3.853], [-3.777, 0.728, -3.855], [-5.036, 2.908, -3.856], [-1.26, 0.727, -3.855], [-2.521, 2.908, -3.856], [-2.518, -1.452, -3.854], [-5.036, -1.454, -2.313], [-1.259, 5.088, -2.313], [-3.777, 0.727, -2.313], [-5.036, 2.907, -2.313], [-1.259, 0.727, -2.313], [-2.518, 2.907, -2.313], [-2.518, -1.454, -2.313], [-3.777, -0.727, -1.799], [-5.036, 1.454, -1.799], [-2.518, 1.454, -1.799], [-3.777, 3.634, -1.799], [-5.036, -2.907, -1.799], [-1.259, 3.634, -1.799], [-1.259, -0.727, -1.799], [-3.777, -0.727, -0.257], [-5.036, 1.454, -0.257], [-2.518, 1.454, -0.257], [-3.777, 3.634, -0.257], [-5.036, -2.907, -0.257], [-1.259, 3.634, -0.257], [-1.259, -0.727, -0.257], [-2.518, 0.0, 0.257], [-3.777, 2.18, 0.257], [-1.259, 2.18, 0.257], [-2.518, 4.361, 0.257], [-3.777, -2.18, 0.257], [-5.036, 0.0, 0.257], [-1.259, 6.541, 0.257], [-2.518, 0.0, 1.799], [-3.777, 2.18, 1.799], [-1.259, 2.18, 1.799], [-2.518, 4.361, 1.799], [-3.777, -2.18, 1.799], [-5.036, 0.0, 1.799], [-1.259, 6.541, 1.799], [-1.259, 0.727, 2.313], [-2.518, 2.907, 2.313], [-5.036, -1.454, 2.313], [-1.259, 5.088, 2.313], [-2.518, -1.454, 2.313], [-3.777, 0.727, 2.313], [-5.036, 2.907, 2.313], [-1.252, 0.726, 3.857], [-2.518, 2.904, 3.856], [-5.032, -1.455, 3.86], [-1.258, 5.09, 3.852], [-2.51, -1.457, 3.853], [-3.77, 0.724, 3.858], [-5.033, 2.91, 3.853], [-5.033, 1.455, 4.352], [-3.772, 3.636, 4.369], [-1.261, -0.728, 4.37], [-3.767, -0.735, 4.369], [-5.031, -2.904, 4.371], [-1.264, 3.632, 4.368], [-2.507, 1.448, 4.372], [-5.032, 1.453, 5.876], [-1.265, -0.724, 5.919], [-3.768, 3.635, 5.919], [-5.031, -2.904, 5.92], [-3.768, -0.735, 5.921], [-1.262, 3.63, 5.92], [-2.512, 1.451, 5.922], [-3.772, 2.178, 6.384], [-1.259, 6.541, 6.39], [-5.034, -0.006, 6.381], [-2.512, 4.373, 6.445], [-2.526, 0.0, 6.445], [-3.764, -2.192, 6.447], [-1.256, 2.178, 6.45], [-3.779, 2.175, 7.906], [-6.283, 2.17, 7.916], [-5.021, 0.002, 7.907], [-1.252, 2.176, 8.051], [-2.526, -0.004, 8.053], [-2.503, 4.372, 8.059], [-3.757, -2.196, 8.056], [-3.817, 0.758, 8.424], [-1.196, 5.106, 8.424], [-5.031, 2.846, 8.432], [-2.545, 2.897, 8.48], [-5.016, -1.429, 8.482], [-1.234, 0.699, 8.487], [-2.51, -1.454, 8.572], [-5.045, 1.446, 10.153], [-3.198, 2.939, 10.308], [-4.705, -0.917, 10.318], [-0.97, 0.157, 10.321], [-2.53, -1.46, 10.811], [-1.287, 2.185, 11.303], [-4.139, -2.995, 11.574], [-3.086, 0.7, 11.525], [-1.646, 4.484, 11.528], [-2.488, -1.491, 13.133], [-5.002, 1.431, 13.141], [-1.196, 2.133, 13.433], [-4.16, -2.986, 13.885], [-2.934, 0.715, 13.828], [-1.608, 4.343, 13.829], [-0.841, -0.065, 14.642], [-4.553, -0.775, 14.639], [-3.326, 2.908, 14.627], [-4.155, -2.944, 16.197], [-2.899, 0.708, 16.165], [-1.634, 4.322, 16.174], [-0.831, -0.054, 16.911], [-4.56, -0.74, 16.923], [-3.328, 2.875, 16.906], [-2.489, -1.506, 17.672], [-1.243, 2.147, 17.614], [-5.013, 1.43, 17.641], [-0.846, -0.041, 19.181], [-4.533, -0.73, 19.185], [-3.306, 2.84, 19.185], [-2.459, -1.529, 20.038], [-1.224, 2.196, 19.916], [-5.012, 1.405, 19.998]]}}], "notes_on_the_results": {"notes": ["at hole barriers under 0.59 eV the Fermi level is inside r²SCAN's own valence band, whose holes may hold the barrier up"]}, "run_times": ["structure search with the learned potential PET-MAD, 3 runs (185 to 242 atoms): 915 to 2,006 s each on 16 vCPUs (AMD EPYC, Intel Xeon).", "r²SCAN relaxation in our DFT code, 3 runs (185 to 242 atoms): 333 to 1,024 s each on 16 vCPUs (Intel Xeon).", "r²SCAN single point in our DFT code (242 atoms): 1,070 s on 16 vCPUs (AMD EPYC).", "r²SCAN single point in our DFT code, 2 runs (185 atoms): 210 to 226 s each on 16 vCPUs (AMD EPYC, Intel Xeon)."]}